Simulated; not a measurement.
{"formula": "AgGaSiSe4", "space_group": "I-4", "property": "phonon spectrum", "method": {"name": "harmonic phonons by finite displacements in r²SCAN+rVV10", "program": "The DFT code for the forces and phonopy 4.13 for the interpolation, with our own scripts for the force constants and sums", "known_error": "In our tests of r²SCAN on insulators without moments, the highest optical frequency at Γ, without any longitudinal shift, was typically 1.3% from the measured one (91 crystals) and the entropy at 298 K 1.2% (62), with nine in ten within about 6 and 4%, but one soft polar mode was 30% too low."}, "notes": ["The force constants are from frozen waves at 4 distinct wavevectors, on a superlattice that is at least 11 Å across.", "The LO–TO splitting is from Born charges and ε∞ found by perturbation theory with r²SCAN.", "The optical frequencies at Γ are without the shift of the longitudinal modes.", "The sums over the modes are given whether or not the crystal survives to each temperature, and leave out anharmonicity and thermal expansion.", "An instability between the calculated wavevectors could be missed, as could a weak one to a uniform strain.", "The Debye temperature is that of a Debye spectrum with the same mean frequency, and can lie far from the usual one, which rests on the sound waves.", "The dispersion's lines are in the reciprocal axes of the conventional cell, and run from Γ up to the wave that doubles the primitive cell. A point with * is interpolated, which is least sure for the lowest branches, and can make a real mode imaginary. At ζ = 0 the longitudinal modes have their shift for that direction.", "Wavevectors q are in the reciprocal axes of the conventional cell.", "The remaining notes are on the crystal's structure and ground state.", "r²SCAN+rVV10 puts Cu's and Ag's filled d levels too high, so such a compound's gap is typically 0.6 to 1.1 eV too narrow, and can close."], "structure": {"cell": {"a": 5.913, "c": 9.972}, "sites": [["Ag", "2a", 0, 0, 0], ["Ga", "2b", 0, 0, 0.5], ["Si", "2c", 0, 0.5, 0.25], ["Se", "8g", 0.2249, 0.2444, 0.3587]], "relaxed_in": "r²SCAN+rVV10", "starting_structure": "a calculated one from the Alexandria database"}, "values": {"has_imaginary_modes": false, "highest_frequency_cm-1": 444, "optical_frequencies_at_gamma_cm-1": [48, 48, 67, 110, 110, 132, 142, 158, 158, 168, 178, 224, 245, 245, 253, 357, 423, 423], "highest_longitudinal_frequency_at_gamma_cm-1": 441, "frequencies_at_zone_boundary_cm-1": {"q = (1/2, 0, 1/2)": [34, 45, 48, 59, 70, 89, 93, 99, 133, 138, 143, 155, 168, 190, 217, 248, 250, 259, 362, 432, 439], "q = (0, 0, 1)": [37, 37, 54, 80, 80, 89, 89, 92, 119, 138, 153, 155, 155, 204, 204, 249, 249, 263, 378, 438, 438], "q = (1/2, 1/2, 0)": [40, 46, 46, 59, 69, 84, 89, 94, 142, 144, 146, 159, 160, 204, 211, 245, 252, 256, 367, 430, 444]}, "dispersion_cm-1": {"(ζ, 0, 0)": {"ζ = 0": [0, 0, 0, 48, 50, 67, 110, 111, 132, 142, 158, 160, 168, 178, 224, 245, 253, 259, 357, 423, 441], "ζ = 1/4*": [26, 28, 43, 49, 56, 69, 102, 107, 130, 142, 151, 161, 170, 183, 221, 247, 252, 258, 358, 426, 440], "ζ = 1/2*": [42, 45, 50, 60, 70, 77, 92, 101, 133, 139, 143, 157, 167, 192, 214, 250, 250, 257, 363, 432, 439], "ζ = 3/4*": [41, 44, 52, 72, 79, 80, 87, 98, 129, 142, 148, 150, 161, 201, 207, 249, 251, 259, 372, 436, 438], "ζ = 1": [37, 37, 54, 80, 80, 89, 89, 92, 119, 138, 153, 155, 155, 204, 204, 249, 249, 263, 378, 438, 438]}, "(ζ, ζ, 0)": {"ζ = 0": [0, 0, 0, 48, 50, 67, 110, 111, 132, 142, 158, 160, 168, 178, 224, 245, 253, 259, 357, 423, 441], "ζ = 1/8*": [19, 22, 31, 51, 51, 67, 106, 108, 131, 143, 156, 159, 170, 181, 222, 246, 252, 259, 357, 425, 440], "ζ = 1/4*": [33, 39, 49, 53, 64, 69, 97, 101, 130, 144, 151, 156, 171, 187, 219, 246, 251, 258, 360, 430, 438], "ζ = 3/8*": [40, 44, 50, 57, 69, 80, 90, 94, 137, 144, 147, 155, 167, 197, 215, 245, 252, 257, 365, 430, 442], "ζ = 1/2": [40, 46, 46, 59, 69, 84, 89, 94, 142, 144, 146, 159, 160, 204, 211, 245, 252, 256, 367, 430, 444]}, "(0, 0, ζ)": {"ζ = 0": [0, 0, 0, 48, 48, 67, 110, 110, 132, 147, 158, 158, 174, 178, 224, 245, 245, 263, 378, 423, 423], "ζ = 1/4*": [16, 16, 30, 50, 50, 66, 108, 108, 130, 147, 158, 158, 169, 182, 222, 246, 246, 263, 378, 425, 425], "ζ = 1/2*": [29, 29, 52, 58, 58, 68, 104, 104, 125, 146, 157, 157, 161, 189, 217, 247, 247, 264, 378, 431, 431], "ζ = 3/4*": [35, 35, 55, 70, 70, 83, 96, 96, 121, 142, 154, 155, 155, 197, 211, 248, 248, 263, 378, 436, 436], "ζ = 1": [37, 37, 54, 80, 80, 89, 89, 92, 119, 138, 153, 155, 155, 204, 204, 249, 249, 263, 378, 438, 438]}}, "density_of_states": {"bin_width_cm-1": 25, "percent_of_modes": [1, 12, 12, 12, 2, 13, 11, 4, 5, 6, 9, 0, 0, 0, 5, 0, 0, 9]}, "mean_frequency_cm-1": 175, "mean_frequency_by_element_cm-1": {"Ag": 79, "Ga": 176, "Si": 360, "Se": 152}, "debye_temperature_of_the_mean_frequency_K": 335, "widest_gap_cm-1": 93, "branch_groups": [{"branches": 8, "range_cm-1": [0, 111], "kinetic_energy_percent": {"Se": 54, "Ag": 28, "Ga": 14}}, {"branches": 7, "range_cm-1": [119, 224], "kinetic_energy_percent": {"Se": 80, "Ag": 11}}, {"branches": 3, "range_cm-1": [245, 264], "kinetic_energy_percent": {"Se": 52, "Ga": 48}}, {"branches": 1, "range_cm-1": [357, 378], "kinetic_energy_percent": {"Si": 81, "Se": 18}}, {"branches": 2, "range_cm-1": [423, 444], "kinetic_energy_percent": {"Si": 84, "Se": 15}}], "zero_point_energy_meV_per_atom": 32.5, "vibrational_free_energy_meV_per_atom": {"50 K": 31, "100 K": 26, "200 K": 4, "298 K": -29, "600 K": -172, "1000 K": -420}, "vibrational_entropy_J_per_K_mol_atoms": {"50 K": 6.0, "100 K": 14.6, "200 K": 27.6, "298 K": 36.4, "600 K": 53.1, "1000 K": 65.7}, "isochoric_heat_capacity_J_per_K_mol_atoms": {"50 K": 9.0, "100 K": 15.8, "200 K": 21.2, "298 K": 23.0, "600 K": 24.4, "1000 K": 24.8}, "isochoric_specific_heat_at_298_K_J_per_g_K": 0.309, "mean_on_site_force_constant_N_per_m": {"Ag": 54, "Ga": 157, "Si": 239, "Se": 141}, "rms_displacement_along_one_axis_at_298_K_Å": {"Ag": 0.157, "Ga": 0.11, "Si": 0.106, "Se": 0.117}, "rms_displacement_along_one_axis_at_0_K_Å": {"Ag": 0.052, "Ga": 0.045, "Si": 0.05, "Se": 0.045}, "rms_displacement_by_axis_at_298_K_Å": {"Ag": {"c": 0.154, "perpendicular to c": 0.159}, "Ga": {"c": 0.114, "perpendicular to c": 0.109}, "Si": {"c": 0.102, "perpendicular to c": 0.109}, "Se": {"c": 0.125, "perpendicular to c": 0.112}}}, "ground_state": {"method": "r²SCAN+rVV10", "program": "dft", "energy_above_hull_meV_per_atom": 0, "magnetic_order": "none"}, "notes_on_the_results": {"notes": ["The zone's boundary is listed only where a wave doubles the cell. The softest mode there has 52% of its kinetic energy on Se, 33% on Ag and 11% on Ga."]}, "run_times": {"this_property": ["r²SCAN+rVV10 single point, 13 runs (7 atoms, 128 k-points): 15 to 28 s each on 4 vCPUs (AMD EPYC), summing to 4.8 min.", "r²SCAN+rVV10 single point, 38 runs (14 atoms, 64 k-points): 12 to 21 s each on 16 vCPUs (AMD EPYC), summing to 9.1 min.", "r²SCAN DFPT permittivity and Born charges with their ground state (7 atoms, 5×5×5 k-mesh, further k-points of its own for the field's response): 21 s on 16 vCPUs (AMD EPYC).", "phonopy, phonon spectrum and thermal properties from given force constants (7 atoms): 3 s on 4 vCPUs (AMD EPYC).", "phonopy, phonon density of states from given force constants (7 atoms): 3 s on 4 vCPUs (AMD EPYC).", "phonopy, phonon dispersion from given force constants (7 atoms): 2 s on 4 vCPUs (AMD EPYC).", "Together these used 2.9 vCPU-hours."]}}